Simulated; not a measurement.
{"formula": "Sr2CaMoO6", "space_group": "Pmmn", "property": "band gap under pressure", "method": {"name": "r²SCAN, from cells of slightly less and more volume with the shape and atoms relaxed, at 0 K", "program": "dft", "known_error": "In our tests of r²SCAN on nine mostly stiff crystals without moments, the gap's dE/d ln V was on average 1.0 eV from the measured one and its dE/dP 7 meV per GPa, though a soft crystal's error per GPa can be many times that."}, "notes": ["The remaining notes are on the crystal's structure and ground state.", "A real form can lie above another if it is made at high pressure or temperature. DFT can also misrank two forms, as r²SCAN puts rutile above anatase, and hcp Co above bcc.", "The gap in r²SCAN is typically 20 to 30% too narrow, by our tests."], "caution": "Some of these results are doubtful; see the notes after them.", "structure": {"origin_choice": 2, "cell": {"a": 5.759, "b": 8.22, "c": 6.008}, "sites": [["Sr", "4e", 0.25, 0.0132, 0.2032], ["Ca", "2a", 0.25, 0.25, 0.7278], ["Mo", "2b", 0.25, 0.75, 0.7586], ["O", "4e", 0.25, 0.5188, 0.7787], ["O", "4f", 0.5058, 0.25, 0.4444], ["O", "4f", 0.5202, 0.25, 0.9977]], "relaxed_in": "r²SCAN", "starting_structure": "a calculated one from the Materials Project"}, "values": {"gap_slope_with_pressure_meV_per_GPa": 19.1, "gap_slope_with_log_volume_eV": -1.84, "least_direct_gap_slope_with_log_volume_eV": -0.65, "hydrostatic_bulk_modulus_GPa": 96.6}, "ground_state": {"method": "r²SCAN", "program": "dft", "energy_above_hull_meV_per_atom": 63, "band_gap_eV": 2.42, "magnetic_order": "none"}, "notes_on_the_results": {"notes": ["With 2% less and more volume (steps of 0.02 in ln V), and the shape and atoms relaxed, the pressure changes by +2.05 and −1.82 GPa, which is a bulk modulus of 96.6 GPa. Each 1% of volume changes a by 0.13%, b by 0.25% and c by 0.61%.", "The r²SCAN gap changes by +40 meV when squeezed and by −34 meV when stretched, so dE/d ln V is −1.84 eV and dE/dP is 19.1 meV per GPa.", "The least direct gap changes by +14 meV when squeezed and by −12 meV when stretched, so its dE/d ln V is −0.65 eV and its dE/dP is 6.7 meV per GPa.", "A small strain leads to a lower energy, so the structure may be unstable, and these results are for it with its symmetry kept.", "A slope of under 1 eV in the volume is within the method's error, so even its sign is unsure.", "The remaining notes are on the crystal's structure and ground state.", "The crystal's relaxation began in space group Pmm2 with 20 atoms in the primitive cell, and ended within 0.03 Å of the higher symmetry of space group Pmmn.", "The crystal lies 63 meV per atom above another structure of this formula, a measured one (COD 1536764) in space group P2_1/c."]}, "run_times": {"this_property": ["r²SCAN relaxation in a fixed cell, 6 runs (20 atoms, 144 k-points): from 13 s (1 step) to 29 s (7 steps) on 16 vCPUs (AMD EPYC), summing to 2.0 min.", "r²SCAN single point with band energies, 3 runs (20 atoms, 36 k-points, bands at 49 k-points): 9 to 11 s each on 16 vCPUs (AMD EPYC), summing to 31 s.", "Together these used 41 vCPU-minutes."]}}